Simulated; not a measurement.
{"formula": "Ni2Pd3Au", "space_group": "P4/mmm", "property": "magnetic ground state among collinear orders", "method": {"name": "r²SCAN", "program": "dft", "known_error": "On metals of V to Ni other than oxides and halides in our tests, it told rightly whether a magnet has a net moment or is an antiferromagnet in 82 of 96, made strong magnets' net moments 14% too large on average, and gave moments to 13 of 22 that have no magnetic order. Its competing phases and elements may have used any of our builds. Put on one zero, their energies agreed within 0.13 meV per atom in nine of ten, but about one magnetic run in fifty ended in another state."}, "notes": ["The moments are spins alone, and a site's is that within a sphere whose radius is about 0.4 of its atom's shortest bond.", "A label such as Pd1 counts that element's sites, in the structure's order.", "The values with spin–orbit coupling rest on a further run, with no atom moved and the spins started along c. All the others leave it out.", "Moments that are too large can reverse the polarisation's sign, as they do in iron.", "In our tests r²SCAN made most magnetic metals' net moments too large, a few by over half. A weak moment can be several times too large, and even a large one may not be real."], "caution": "Some of these results are doubtful; see the notes after them.", "structure": {"cell": {"a": 2.773, "c": 10.941}, "sites": [["Ni", "2g", 0, 0, 0.1562], ["Pd", "1c", 0.5, 0.5, 0], ["Pd", "2h", 0.5, 0.5, 0.3079], ["Au", "1b", 0, 0, 0.5]], "relaxed_in": "r²SCAN", "starting_structure": "a calculated one from the Alexandria database"}, "values": {"magnetic_order": "ferromagnetic", "kind_of_order_is_decided_in_this_method": false, "net_moment_μB_per_formula_unit": 2.69, "magnetisation_T": 0.37, "site_moments_μB": {"Ni": 1.02, "Pd1": 0.34, "Pd2": 0.25}, "spin_polarisation_at_fermi_level_percent": -73, "with_spin_orbit": {"sizes_of_spin_moments_μB": {"Ni": 0.98, "Pd": 0.25}, "net_spin_moment_μB_per_formula_unit": 2.5}, "without_it_on_the_same_k_points": {"sizes_of_spin_moments_μB": {"Ni": 0.99, "Pd": 0.25}, "net_spin_moment_μB_per_formula_unit": 2.51}, "list_of_orders": [{"order": "parallel spins", "energy_meV_per_magnetic_atom": 0}, {"order": "spins opposed in none of the Ni–Ni pairs at 2.77 Å, none at 3.42 Å and all at 7.52 Å", "energy_meV_per_magnetic_atom": 4.7}, {"order": "spins opposed in 1/4 of the Ni–Ni pairs at 2.77 Å, none at 3.42 Å and none at 7.52 Å", "energy_meV_per_magnetic_atom": 15.5}, {"order": "spins opposed in none of the Ni–Ni pairs at 2.77 Å, all at 3.42 Å and all at 7.52 Å", "energy_meV_per_magnetic_atom": 15.7}, {"order": "spins opposed in all of the Ni–Ni pairs at 2.77 Å, all at 3.42 Å and none at 7.52 Å", "energy_meV_per_magnetic_atom": 53}]}, "ground_state": {"method": "r²SCAN", "program": "dft", "energy_above_hull_meV_per_atom": 39}, "notes_on_the_results": {"notes": ["By their coarse meshes of k-points, the list's energies can be several meV off.", "The polarisation is averaged over about 0.1 eV, and is negative since it favours the minority spin.", "The magnetic order is undecided, since the lowest states are too close to rank with confidence. One of them has opposed spins and no net moment, and the values are for another.", "This is the lowest state found from 16 collinear starts. The list's distances and energies, per Ni, are from rougher runs with fewer k-points, on the structure relaxed from parallel spins. With the full k-points, and relaxed only where that promised a gain, the best other state lies 2.0 meV per Ni higher. The list leaves out further states, from +20 up."]}}